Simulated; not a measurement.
{"formula": "Ni2ScSbO6", "space_group": "R3", "property": "Bader charges", "method": {"name": "r²SCAN+U (U = 2.4 eV on Ni), with Bader's analysis of the density", "program": "our DFT code", "known_error": "In our tests on over 100 crystals, our DFT code's and VASP's mean charges of an element differed by 0.01 e in the median, and by about 0.3 e at most, in perchlorates, where our DFT code's match a calculation with all the electrons."}, "notes": ["A Bader charge is not an oxidation state: in a salt it's usually smaller, and in an alloy it also counts how the atoms share the space.", "Our own script averages the atoms' charges, and gives any maximum of the density on a bond between two like atoms of a non-metal or metalloid to those atoms.", "The values leave out spin–orbit coupling.", "The remaining notes are on the crystal's structure and ground state.", "In our tests on oxides of divalent Mn or Ni, the gap in r²SCAN with a U was mostly too narrow, by up to 1.8 eV.", "r²SCAN+U can choose the wrong magnetic order, or give one to a crystal that really has none."], "structure": {"cell": {"a": 5.174, "c": 14.067}, "sites": [["Ni", "3a", 0, 0, 0], ["Ni", "3a", 0, 0, 0.4951], ["Sc", "3a", 0, 0, 0.2033], ["Sb", "3a", 0, 0, 0.6967], ["O", "9b", 0.0298, 0.3472, 0.7642], ["O", "9b", 0.0375, 0.6667, 0.269]], "relaxed_in": "r²SCAN+U (U = 2.4 eV on Ni)", "starting_structure": "a calculated one from the Materials Project"}, "values": {"mean_charges_e": {"Ni": 1.32, "Sc": 2.14, "Sb": 3.05, "O": -1.3}, "mean_basin_volumes_Å3": {"Ni": 9.0, "Sc": 8.4, "Sb": 9.0, "O": 12.2}}, "ground_state": {"method": "r²SCAN+U", "program": "our DFT code", "energy_above_hull_meV_per_atom": 0, "magnetic_order": "ferrimagnetic"}, "notes_on_the_results": {"notes": ["The remaining notes are on the crystal's structure and ground state.", "Its opposed Ni moments are equal, as in an antiferromagnet, and it counts as ferrimagnetic only because no symmetry relates their sites."]}, "run_times": {"this_property": ["Our DFT code, r²SCAN+U single point with Bader charges (10 atoms, 7×7×7 k-mesh, spin-polarised): 62 s on 4 vCPUs (Intel Xeon)."]}}